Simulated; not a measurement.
{"formula": "Ti3MoIr2", "space_group": "P4/mmm", "property": "optical response and colour of a metal", "method": {"name": "r²SCAN", "program": "dft", "known_error": "In our tests on 21 metals, its reflectance near 633 nm missed the measured one by 4 percentage points in the median, but by 19 to 28 in copper, TiN and AuAl₂, and in an earlier test by 38 in VN."}, "notes": ["The spectrum is that of independent particles, without local fields or spin–orbit coupling. The free electrons' damping isn't calculated, but taken as 0.1 eV. The transitions between bands are smeared by 0.1 eV, and their lifetimes, which would smooth peaks and dips, are left out.", "A reflectance is a flat surface's at normal incidence, and the colour is that of its mirror reflection in daylight. They and ε are means over polarisations. The film is free-standing and has that mean ε, and the sunlight is AM1.5G. The sphere is far smaller than the wavelength, and a value for a range is a mean over photon energy. The dip is the lowest clear local minimum from 390 to 750 nm, and its place is only rough.", "The lowest plasmon is taken as the first energy at which ε₁ rises through zero with an ε₂ under 2, or under 5 if that zero is sharp. The strongest peak of energy loss can lie far higher. Over 8 eV ε₁ often grazes zero, so the plasmon can be many eV wide, and another zero could have counted. Its energy hasn't been tested against measurement."], "values": {"unscreened_plasma_energy_of_free_electrons_eV": 3.32, "least_unscreened_plasma_energy_over_polarisations_eV": 2.72, "polarisation_of_plasmon_and_onset": "across c", "lowest_plasmon_eV": 11.32, "interband_onset_eV": null, "reflectance_percent": {"450 nm": 53, "550 nm": 56, "633 nm": 63, "650 nm": 64}, "permittivity_at_633_nm": {"ε1": -4.2, "ε2": 32}, "dip_in_reflectance": {"wavelength_nm": 400, "reflectance_percent": 51}, "interband_ε2": {"0.5 eV": 59, "0.75 eV": 48, "1 eV": 45, "1.25 eV": 45, "1.5 eV": 45, "2 eV": 30, "3 eV": 19, "5 eV": 15}, "plasmonic_quality_−ε1/ε2_at_633_nm": 0.13, "colour_CIELAB": {"L*": 80, "a*": 2, "b*": 4, "C*": 4}, "sunlight_absorbed_by_an_opaque_piece_percent": 39, "daylight_through_a_10_nm_film_percent": 17, "width_of_hyperbolic_range_eV": 0.0, "absorption_of_a_small_sphere_in_water_um2_per_um3": {"400 to 700 nm": 11, "700 to 1350 nm": 2.9}, "mean_interband_ε2_from_800_to_2500_nm": 47}, "structure": {"cell": {"a": 3.116, "c": 9.319}, "sites": [["Ti", "1a", 0, 0, 0], ["Ti", "2g", 0, 0, 0.3381], ["Mo", "1d", 0.5, 0.5, 0.5], ["Ir", "2h", 0.5, 0.5, 0.1617]], "relaxed_in": "r²SCAN", "starting_structure": "a calculated one from the Alexandria database"}, "ground_state": {"method": "r²SCAN", "program": "dft", "energy_above_hull_meV_per_atom": 80, "magnetic_order": "none"}, "notes_on_the_results": {"notes": ["The free electrons' plasma energy is 3.32 eV (3.6 across c and 2.7 along c). The plasmon is given for light polarised across c, where the crystal conducts best. That polarisation's ε₁ first rises through zero at 0.66 eV, but with an ε₂ of 64 that is too damped to count as a plasmon. The lowest zero that is sharp, or has little loss, is the plasmon at 11.32 eV.", "Up to 8 eV, the mean ε₂ of the transitions between bands has a local peak of 25 at 4.0 eV. For light polarised across c, the ε₂ of the transitions between bands is already over 1 at 0.3 eV, the lowest energy that is looked at, so no onset is given. A clear window, in which it stays under 1 just above the plasmon, is looked for only where the plasmon lies under 5 eV.", "At 633 nm, depending on the polarisation, it reflects 61% across c and 67% along c, a contrast of 6 points.", "The absorption of a small sphere of it in water has no strong, clear peak between 0.5 and 5 eV, but rises to 33 μm² per μm³ by 5 eV. The sphere's plasmon needs ε₁ near −3.5 and a small ε₂.", "From 2.09 eV to 2.64 eV, ε₁ is negative for one polarisation and positive for another, and that is the widest of several such stretches. But to count as hyperbolic it has to be larger in size than ε₂ in both, and no such range is 0.05 eV wide. Within that stretch it comes nearest at 2.28 eV, where ε is 3.0 + 24i across c and −3.0 + 24i along c.", "The remaining notes are on the crystal's structure and ground state.", "The crystal lies 80 meV per atom above another structure of this formula, one from Alexandria in space group Cmmm."]}, "run_times": {"this_property": ["r²SCAN single point with independent-particle optics (6 atoms, 726 k-points, 363-point k-mesh for the optics, 102 bands, k·p interpolation between the k-points): 73 s on 4 vCPUs (Intel Xeon)."]}}